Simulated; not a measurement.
{"formula": "C3H5Cl3MnN2", "space_group": "C2/c", "property": "effective masses", "method": {"name": "r²SCAN+rVV10 without spin–orbit coupling or phonons, as the bare bands' conductivity masses, averaged over each edge's carriers at 300 K", "program": "The DFT code and BoltzTraP2 26.3.1", "known_error": "We have no test on magnets or on bands as narrow as its electrons' and holes', whose masses depend strongly on the functional, and whose real carriers often hop as small polarons."}, "notes": ["A carrier's mass is the harmonic mean over directions.", "The distance to the next band is the least at one k-point, among the states within 0.1 eV of the edge.", "The masses are averaged over magnetic domains.", "The moments are held in their order, which a real crystal may have lost at 300 K. Another order, even of nearly the same energy, can halve or double a heavy mass.", "Values are capped at 50 mₑ. A heavier mass is only rough, and the interpolation's noise can make it far too light.", "The remaining notes are on the crystal's structure and ground state.", "Without a U, the gap in r²SCAN+rVV10 of a compound with moments on an open d shell can be several times too narrow.", "r²SCAN+rVV10 can choose the wrong magnetic order, or give one to a crystal that really has none."], "structure": {"cell": {"a": 22.297, "b": 3.705, "c": 20.699, "beta": 121.42}, "sites": [["Mn", "8f", 0.2063, 0.0356, 0.2965], ["C", "8f", 0.0155, 0.3941, 0.4281], ["C", "8f", 0.0835, 0.3112, 0.4858], ["C", "8f", 0.1271, 0.434, 0.461], ["N", "8f", 0.0193, 0.4424, 0.8728], ["N", "8f", 0.0866, 0.4186, 0.8928], ["H", "8f", 0.0201, 0.3345, 0.6781], ["H", "8f", 0.0353, 0.3485, 0.0787], ["H", "8f", 0.1005, 0.1796, 0.539], ["H", "8f", 0.0988, 0.3033, 0.8555], ["H", "8f", 0.1833, 0.4254, 0.4871], ["Cl", "8f", 0.0852, 0.0253, 0.2661], ["Cl", "8f", 0.1745, 0.4677, 0.6934], ["Cl", "8f", 0.2418, 0.4629, 0.8903]], "relaxed_in": "r²SCAN+rVV10", "starting_structure": "a measured one from the Crystallography Open Database"}, "values": {"electron_mass_mₑ": 10, "electron_masses_by_direction_mₑ": {"along b": 3.8, "at 4° from [10−1]": 48, "along [101]": "over 50"}, "electron_density_of_states_mass_mₑ": 6.7, "effective_density_of_conduction_states_at_300_K_per_cm3": 4.4e+20, "distance_to_the_next_conduction_band_of_its_spin_eV": 0.0, "hole_mass_mₑ": 9.5, "hole_masses_by_direction_mₑ": {"along b": 4.0, "along a": 16, "normal to the ab plane": "over 50"}, "hole_density_of_states_mass_mₑ": 7.3, "effective_density_of_valence_states_at_300_K_per_cm3": 5e+20, "distance_to_the_next_valence_band_of_its_spin_eV": 0.0}, "ground_state": {"method": "r²SCAN+rVV10", "program": "dft", "energy_above_hull_meV_per_atom": 192, "magnetic_order": "antiferromagnetic"}, "notes_on_the_results": {"notes": ["Electrons: 3.79 mₑ along b, 48.3 at 4° from [10−1] and 120 along [101], with a harmonic mean of 10.2. Their density-of-states mass, with all bands and valleys, is 6.73 mₑ. At the edge's own wavevector, the next band of its spin lies 0.02 eV higher. Among the states within 0.1 eV of the edge, that vertical distance falls to zero.", "Holes: 4.01 mₑ along b, 15.8 along a and 510 normal to the ab plane, with a harmonic mean of 9.53. Their density-of-states mass, with all bands and valleys, is 7.32 mₑ. Two bands of one spin meet at the edge.", "The magnetic cell is twice as large as the crystal's primitive cell. That folds the bands, so the next band can be the same one, brought from another wavevector."]}, "run_times": {"this_property": ["r²SCAN+rVV10 single point with band energies, 6 runs (112 atoms, 30 k-points, spin-polarised): from 2.6 min (bands at 22 k-points) to 9.8 min (bands at 160 k-points) on 16 vCPUs (AMD EPYC), summing to 43 min.", "BoltzTraP2, band interpolation and Boltzmann transport (112 atoms, 40 bands, 140 irreducible k-points): 7 s on 4 vCPUs (AMD EPYC).", "Together these used 12 vCPU-hours."]}}